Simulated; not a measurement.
{"formula": "Ru2MnGe", "space_group": "Fm-3m", "property": "magnetocrystalline anisotropy and orbital moments", "method": {"name": "r²SCAN with spin–orbit coupling, in the projected form, by second variation, summed by tetrahedra", "program": "dft", "known_error": "On 20 ferromagnetic metals in our tests, given their measured structures and orders, it had the measured easy direction for 16 and the anisotropy constant within a factor of two for 10, but another order can reverse its sign. r²SCAN has no unique form for spins that can tilt. On 60 random magnets with small cells, in the DFT code but with smearing, older PAW data and coarser k-meshes, the spin–orbit part in its multicollinear form, which we trust less, differed from the projected form's by a median of 21%, and had the other sign for 6. In the projected form, second variation came within 10% of self-consistent runs for 56 of the 58 of those that had both."}, "notes": ["In the calculated order, spins are opposed in half of the Mn–Mn pairs at 4.22 Å and in all at 5.97 Å. The real crystal's pattern can be another.", "The anisotropy is for 0 K, and includes the dipolar energy. We haven't tested the orbital moments against measurements.", "The remaining notes are on the crystal's structure and ground state.", "r²SCAN can give a metal moments that are too large, or that the real one lacks, and can choose the wrong order."], "caution": "The crystal's structure or ground state is in some doubt; see the notes after the results.", "structure": {"cell": {"a": 5.971}, "sites": [["Ru", "8c", 0.25, 0.25, 0.25], ["Mn", "4a", 0, 0, 0], ["Ge", "4b", 0.5, 0.5, 0.5]], "relaxed_in": "r²SCAN", "starting_structure": "a calculated one from the Materials Cloud three-dimensional crystals database, as copied in the data set Massive Atomic Diversity"}, "values": {"anisotropy_constant_MJ_per_m3": 3.55, "anisotropy_energy_meV_per_magnetic_atom": 1.2, "easy_axis": "[1 1 −1]", "direction_is_clear_of_the_k_point_error": true, "orbital_moments_μB": {"spins along [1 1 −1]": {"Ru": -0.023, "Mn": 0.034}, "spins along [1 −1 0]": {"Ru": -0.005, "Mn": 0.032}}}, "ground_state": {"method": "r²SCAN", "program": "dft", "energy_above_hull_meV_per_atom": 0, "magnetic_order": "antiferromagnetic"}, "notes_on_the_results": {"notes": ["Spin–orbit coupling is added to the collinear state by second variation. In r²SCAN the spin moments within atomic spheres are Ru ±0.08, Mn ±3.38 μB.", "The easy axis is [1 1 −1]. Spins at right angles to it, along [1 −1 0], cost 1.18 meV per magnetic atom more, so K = 3.55 MJ/m³, to within about 0.13 from the k-points and how they are summed. The order has less symmetry than the crystal, and this is for the domain whose spins are reversed by the shortest step along [110] and kept by that along [011].", "In meV per magnetic atom, the energy along [1 −1 0] less that along [1 1 −1] is made of +1.17 from spin–orbit coupling in second variation with smearing, +0.08 from removing the smearing and −0.07 from the dipolar fields between the atoms (without a sample's shape). Half the change in each element's spin–orbit energy is Ru +1.16, Mn −0.02, Ge +0.01. That splits what two elements cause together equally between them, and would add up to the first part if second order were exact.", "Orbital moments are means over a site's atoms, projected on orthogonalised (Löwdin) atomic orbitals, in second variation, and positive where parallel to the atom's spin.", "The dipolar part is summed over the spin density of the run without spin–orbit coupling. It leaves out each atom's field on itself, taking an atom to be all the points that lie nearest to it.", "In its projected form, r²SCAN sees the spin density only along the direction that is being tested, so a tilt of the spins away from that direction has no exchange field.", "The finest k-mesh has 3,136 points. The directions' energies are summed on it by tetrahedra, which have no smearing but converge more slowly with the k-mesh. The density, the spin and orbital moments and the elements' shares have a Gaussian smearing of 0.1 eV. The PAW data and the cutoff, of 528 eV, are the defaults of the DFT code.", "The remaining notes are on the crystal's structure and ground state.", "In its magnetic order, a distortion shifts atoms by up to 0.01 Å, which is averaged out in the structure that is given."]}, "run_times": {"this_property": ["r²SCAN single point (8 atoms, 392 k-points, spin-polarised): 12 s on 4 vCPUs (Intel Xeon).", "NumPy and SciPy, dipolar sum over the spin density: 3 s on 4 vCPUs (Intel Xeon).", "r²SCAN single point with force-theorem magnetic anisotropy, continued from the converged state, 2 runs (8 atoms, 392 k-points, spin-polarised): 43 s and 2.5 min (3,136-point k-mesh for the non-self-consistent bands) on 4 vCPUs (Intel Xeon).", "Together these used 14 vCPU-minutes."]}}